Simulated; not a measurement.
{"formula": "TlIn2NpBr6", "space_group": "R3", "property": "Mössbauer parameters", "of": {"nucleus": "237Np"}, "method": {"name": "r²SCAN", "program": "dft", "known_error": "In our tests its isomer shifts missed 6 measured ones by 6 mm/s on average, of a range of 92."}, "notes": ["The parameters are for atoms at rest. They are calculated with harder PAW data than usual. Velocities are for the γ ray of 59.54 keV. They are calculated without the U, on the structure and in the magnetic order that r²SCAN+U gave. The coupling is eQVzz, for the ground level's tabulated quadrupole moment Q of +3886 mb (Stone, IAEA, INDC(NDS)-0833, 2021).", "The isomer shift is against NpAl₂, from the density at the nucleus by a straight line that is fitted to the measured shifts of 6 sites. So few sites, of which only one is in a metal, make the known error itself unsure. The one of Np(VI) was missed by 16 mm/s when it was left out of the fit. We haven't compared this nucleus's calculated couplings with measured ones.", "Spin–orbit coupling is left out, which can move the gradients at and beside Tl, In and Np. In our tests it moved some heavy elements' by next to nothing, and Bi's in Bi₂Se₃ by over half.", "The gradients are those of the magnetic state, whose order, uneven filling of the orbitals or slight distortion can give a site a gradient or an asymmetry that the structure's symmetry forbids.", "The remaining notes are on the crystal's structure and ground state.", "The ground state's moments on neptunium are the spins alone, without the orbital moments that spin–orbit coupling brings. The real moments on neptunium, and their order, may be quite different, or they may vanish.", "With spin–orbit coupling a gap in r²SCAN+U is usually too narrow, so it needn't be nearer the real one than the gap without.", "r²SCAN+U can choose the wrong magnetic order, or give one to a crystal that really has none."], "caution": "The crystal's structure or ground state is in some doubt; see the notes after the results.", "structure": {"cell": {"a": 8.246, "c": 20.323}, "sites": [["Tl", "3a", 0, 0, 0], ["In", "3a", 0, 0, 0.2101], ["In", "3a", 0, 0, 0.7215], ["Np", "3a", 0, 0, 0.5129], ["Br", "9b", 0.0003, 0.7305, 0.6075], ["Br", "9b", 0.0695, 0.3411, 0.1056]], "relaxed_in": "r²SCAN+U (U = 1 eV on Np)", "starting_structure": "a calculated one from the Alexandria database"}, "values": {"sites": {"Np": {"isomer_shift_mm_per_s": 29, "quadrupole_coupling_mm_per_s": null}}}, "ground_state": {"method": "r²SCAN+U", "program": "dft", "energy_above_hull_meV_per_atom": 52, "magnetic_order": "ferromagnetic", "kind_of_order_is_decided_in_this_method": false}, "notes_on_the_results": {"notes": ["At Np the calculation gives a quadrupole coupling eQVzz of −9.41 mm/s, from Vzz = −4.81 along c and η = 0, with Vzz in 10²¹ V/m².", "No quadrupole coupling is given as a value, since the f shell may be partly filled, and this calculation can't be relied on for which of its orbitals are filled.", "No hyperfine field is given, since at Np it usually comes mostly from the 5f electrons' orbital moment, which needs spin–orbit coupling.", "The remaining notes are on the crystal's structure and ground state.", "The magnetic order is undecided, since the lowest states are too close to rank with confidence. The spins lie 8.2 Å or more apart and hardly couple, so they would be paramagnetic at all but the lowest temperatures.", "The gap depends on the order: in r²SCAN+U and on the same k-points, another state, with opposed spins and no net moment, has a gap that is 0.06 eV wider.", "The electrons with a U may settle in several states, and this is the lowest that a search found in this cell."]}, "run_times": {"this_property": ["r²SCAN single point (10 atoms, 3×3×3 k-mesh, spin-polarised): 51 s on 4 vCPUs (Intel Xeon).", "r²SCAN single point (10 atoms, 100 k-points, spin-polarised): 38 s on 16 vCPUs (Intel Xeon).", "r²SCAN single point with electric field gradients (10 atoms, 100 k-points, spin-polarised, 800 eV cutoff): 1.9 min on 16 vCPUs (Intel Xeon).", "Together these used 44 vCPU-minutes."]}}